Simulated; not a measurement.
{"material": "Mo on CdZnTe₂(110)", "family": "semiconductors under one contact", "design": {"semiconductor": "CdZnTe2", "face": "(110)", "contact": "Mo"}, "name": "Mo on CdZnTe₂(110)", "semiconductor": "CdZnTe2", "semiconductor_face": "(110)", "contact": "Mo", "contact_structure": "bcc", "contact_space_group": "Im-3m", "spin": "none, so any magnetic order is left out", "terminating_element": null, "segregated_element": null, "method": "Periodic cells of alternating semiconductor and contact, each with two interfaces and its own orientation of the contact, which takes the strain. The learned potential PET-MAD chose each cell's endings and arrangement. Our DFT code then relaxed all but the semiconductor's middle in r²SCAN (PAW, 480 eV). A barrier joins r²SCAN's Fermi level to the bulk's HSE06 band edges through the electrostatic potential in that middle, with spin–orbit coupling in the valence edge. It and the interface energy are means of the cell's two interfaces. The interface energy is against the bulk semiconductor and the strained contact, whose strain energy is the learned potential's, at the chemical potentials given, which are in the middle of any range that is left free, and against the pure element for any added atoms. That with no reservoir has each cell at the potentials that favour it least, of those that the two crystals allow with the difference between the two mixed elements held as given. A relaxation has settled once its forces are under 0.12 eV/Å and the next step promises under 0.03 eV, or once they are under 0.35 eV/Å and two steps have gained under 0.03 eV.", "check_against_measurements": {"summary": "The calculated electron barriers were compared with 84 published values, for cleanly laid metals and a few silicides on 16 semiconductors, and their difference between two semiconductors under one contact was 0.42 eV off (root mean square), or 0.38 eV without two partly finished cases. Diamond, SiC, GaN and ZnO were then set aside, as their barriers had been 0.6 to 1.2 eV off in separate checks of changing the contact, and on the other eleven it was 0.30 eV off, against 0.58 eV for predicting none, with barriers that were 0.16 eV too low on average, and nearly 0.4 eV on ZnS, ZnTe and CdTe. The difference between two contacts on one III–V crystal was worse than predicting none, and so was that between two nitrides or other such compounds on Si or Ge. On Ge, counting a later comparison, six of the seven contacts that were calculated under 0.35 eV measure 0.49 to 0.60. The ordered alloys, InAs, GaSb, AlSb, AlP, BP, BAs, BeTe, CdSe, the polar faces of CdS, compound contacts on any of these but Si and Ge, hole barriers, interface energies and the effect of changing the face are unchecked.", "properties": {"electron barrier": {"bar": "missed, with an error in a change of 0.42 eV, against a bar of 0.40 and 1.50 for predicting no change, once two partly finished cases are counted", "least_change_taken_as_resolved": "0.45 eV"}}, "failed": {"a barrier's change between two contacts on one III–V crystal": "an error in a change of 0.22 eV, against a bar of 0.40 and 0.17 for predicting no change", "a barrier's change between two nitrides or other such compounds on Si or Ge": "an error in a change of 0.36 eV, against a bar of 0.40 and 0.26 for predicting no change"}}, "notes": ["every interface is clean and at 0 K; the search lets the outer 3 to 4 Å of each crystal mix, which for a reactive metal can take up most or all of the contact, as that may be only 11 Å thick", "the search is short and can miss the lowest arrangement, and the barriers have no image lowering or band bending", "the k-mesh is shifted to leave out the zone's centre, so states at a band's very edge aren't sampled; a negative barrier means that the Fermi level lies in the band, and its size is rough", "VASP supplied the band edges' small steps from the k-mesh to the true extrema, and the spin–orbit shift", "the two mixed elements' chemical potentials differ as the energies of formation of CdTe and ZnTe do, or as nearly as the contact allows", "CdZnTe₂ is an ordered crystal, which stands for the alloy with equal parts", "a parent compound's calculated gap is 0.2 to 0.4 eV too narrow, so this crystal's is probably narrower than the real alloy's"], "caution": "Some of these results are doubtful; see the notes after them.", "electron_barrier_eV": 0.45, "hole_barrier_eV": 1.02, "hse06_band_gap_eV": 1.48, "interface_energy_J_per_m2": 1.46, "interface_energy_with_no_reservoir_J_per_m2": 1.83, "values_are": "means over the cells", "cells_without_a_result": 0, "barrier_standard_error_eV": 0.18, "barrier_standard_error_is": "from the difference between a cell's two interfaces", "chemical_potentials_against_the_elements_eV": {"Cd": -0.56, "Zn": -0.56, "Te": -0.56, "Mo": 0.0}, "cells": [{"contact_face": "(110)", "contact_strains_percent": [1.2, 0.3], "area_angstrom2": 57.0, "formula": "Cd10Mo47Te28Zn12", "electron_barrier_eV": 0.28, "hole_barrier_eV": 1.2, "interface_energy_J_per_m2": 1.4, "k_mesh": [4, 4, 1], "largest_force_eV_per_angstrom": 0.076, "relaxation_settled": true, "thickest_mixed_layer_angstrom": 0.2, "contact_atoms": 47, "contact_atoms_over_3.6_angstrom_from_the_semiconductors": 28, "structure_from_the_learned_potential": {"lattice_angstrom": [[4.468, 6.376, 0.0], [-4.468, 6.376, 0.0], [0.127, -3.579, 41.762]], "species": ["Mo", "Mo", "Mo", "Mo", "Mo", "Mo", "Mo", "Mo", "Zn", "Mo", "Mo", "Mo", "Mo", "Mo", "Mo", "Mo", "Te", "Te", "Te", "Zn", "Te", "Te", "Te", "Cd", "Cd", "Zn", "Te", "Zn", "Te", "Te", "Cd", "Te", "Cd", "Zn", "Te", "Zn", "Te", "Te", "Cd", "Te", "Cd", "Zn", "Te", "Zn", "Te", "Te", "Cd", "Te", "Cd", "Zn", "Te", "Zn", "Te", "Te", "Cd", "Te", "Cd", "Zn", "Zn", "Te", "Te", "Te", "Te", "Te", "Te", "Mo", "Mo", "Mo", "Mo", "Mo", "Mo", "Mo", "Mo", "Mo", "Mo", "Mo", "Mo", "Mo", "Mo", "Mo", "Mo", "Mo", "Mo", "Mo", "Mo", "Mo", "Mo", "Mo", "Mo", "Mo", "Mo", "Mo", "Mo", "Mo", "Mo", "Mo", "Mo"], "cartesian_positions_angstrom": [[-2.34, 3.383, -17.21], [-2.348, 6.649, -17.184], [2.106, 6.64, -17.167], [2.118, 3.506, -17.165], [-0.071, 11.414, -17.114], [-0.097, 1.848, -17.128], [-0.135, 8.244, -17.131], [-0.163, 5.052, -17.108], [-2.353, 4.814, -15.135], [2.138, 8.229, -15.024], [2.114, 5.119, -15.019], [-2.37, 8.266, -15.01], [-0.127, 0.247, -14.962], [-0.139, 6.653, -14.907], [-0.183, 9.73, -14.909], [-0.011, 3.391, -14.892], [-2.453, 6.298, -13.044], [2.424, 3.561, -12.821], [-0.738, 1.822, -12.768], [0.246, 5.261, -12.727], [0.686, 8.234, -12.705], [0.027, 11.494, -10.082], [-0.065, 4.911, -10.078], [2.086, 9.637, -9.965], [2.316, 3.518, -9.604], [-4.459, 6.34, -7.788], [-2.231, 7.822, -7.807], [0.009, 6.406, -7.793], [2.24, 7.828, -7.858], [0.0, 11.288, -5.585], [2.234, 3.188, -5.585], [0.0, 4.912, -5.585], [2.234, 9.564, -5.585], [-4.468, 6.376, -3.351], [-2.234, 7.841, -3.351], [0.0, 6.376, -3.351], [2.234, 7.841, -3.351], [0.0, 11.288, -1.117], [2.234, 3.188, -1.117], [0.0, 4.912, -1.117], [2.234, 9.564, -1.117], [-4.468, 6.376, 1.117], [-2.234, 7.841, 1.117], [0.0, 6.376, 1.117], [2.234, 7.841, 1.117], [0.0, 11.288, 3.351], [2.234, 3.188, 3.351], [0.0, 4.912, 3.351], [2.234, 9.564, 3.351], [-4.468, 6.376, 5.585], [-2.234, 7.841, 5.585], [0.0, 6.376, 5.585], [2.234, 7.841, 5.585], [0.004, 11.23, 7.76], [2.241, 3.112, 7.91], [0.006, 4.854, 7.76], [2.241, 9.489, 7.909], [0.006, 0.4, 9.507], [0.003, 6.776, 9.507], [2.236, 7.908, 10.261], [-2.231, 7.912, 10.266], [-0.524, 3.054, 13.552], [-3.925, 6.233, 13.553], [0.542, 6.233, 13.553], [-0.523, 9.43, 13.553], [-2.191, 6.242, 15.686], [2.276, 6.242, 15.686], [2.22, 9.432, 15.688], [-2.248, 9.432, 15.689], [0.008, 1.458, 15.708], [0.008, 7.834, 15.71], [0.014, 4.643, 15.716], [0.014, 11.02, 15.716], [2.245, 7.832, 17.874], [-2.223, 7.832, 17.874], [-2.222, 4.646, 17.878], [2.246, 4.645, 17.877], [0.022, 12.613, 17.932], [0.025, 6.236, 17.932], [-0.005, 3.047, 17.932], [0.001, 9.423, 17.932], [-2.227, 9.427, 20.138], [2.247, 6.243, 20.151], [0.007, 7.836, 20.131], [0.012, 1.461, 20.134], [2.24, 9.431, 20.155], [0.009, 11.025, 20.134], [0.011, 4.648, 20.135], [-2.219, 6.244, 20.141], [2.247, 4.64, 22.379], [2.245, 7.836, 22.361], [0.006, 9.424, 22.374], [0.012, 3.047, 22.372], [-2.225, 4.646, 22.371], [0.02, 12.622, 22.367], [0.003, 6.244, 22.377], [-2.225, 7.833, 22.377]]}, "structure_relaxed_in_r2scan": {"lattice_angstrom": [[4.468, 6.376, 0.0], [-4.468, 6.376, 0.0], [0.126, -3.588, 41.713]], "species": ["Mo", "Mo", "Mo", "Mo", "Mo", "Mo", "Mo", "Mo", "Zn", "Mo", "Mo", "Mo", "Mo", "Mo", "Mo", "Mo", "Te", "Te", "Te", "Zn", "Te", "Te", "Te", "Cd", "Cd", "Zn", "Te", "Zn", "Te", "Te", "Cd", "Te", "Cd", "Zn", "Te", "Zn", "Te", "Te", "Cd", "Te", "Cd", "Zn", "Te", "Zn", "Te", "Te", "Cd", "Te", "Cd", "Zn", "Te", "Zn", "Te", "Te", "Cd", "Te", "Cd", "Zn", "Zn", "Te", "Te", "Te", "Te", "Te", "Te", "Mo", "Mo", "Mo", "Mo", "Mo", "Mo", "Mo", "Mo", "Mo", "Mo", "Mo", "Mo", "Mo", "Mo", "Mo", "Mo", "Mo", "Mo", "Mo", "Mo", "Mo", "Mo", "Mo", "Mo", "Mo", "Mo", "Mo", "Mo", "Mo", "Mo", "Mo", "Mo"], "cartesian_positions_angstrom": [[-2.33, 3.395, -17.192], [-2.343, 6.649, -17.2], [2.102, 6.652, -17.153], [2.132, 3.51, -17.187], [-0.067, 11.416, -17.13], [-0.103, 1.851, -17.147], [-0.129, 8.245, -17.138], [-0.154, 5.044, -17.133], [-2.335, 4.865, -15.101], [2.136, 8.253, -15.014], [2.115, 5.097, -15.028], [-2.364, 8.265, -15.042], [-0.138, 0.29, -14.971], [-0.113, 6.668, -14.921], [-0.166, 9.741, -14.971], [-0.006, 3.389, -14.94], [-2.465, 6.381, -13.023], [2.437, 3.573, -12.814], [-0.761, 1.863, -12.73], [0.221, 5.205, -12.764], [0.636, 8.228, -12.686], [0.024, 11.466, -10.063], [-0.056, 4.931, -10.064], [2.117, 9.632, -9.994], [2.297, 3.489, -9.651], [-4.458, 6.328, -7.805], [-2.23, 7.82, -7.798], [0.016, 6.403, -7.815], [2.248, 7.833, -7.846], [0.0, 11.288, -5.585], [2.234, 3.188, -5.585], [0.0, 4.912, -5.585], [2.234, 9.564, -5.585], [-4.468, 6.376, -3.351], [-2.234, 7.841, -3.351], [0.0, 6.376, -3.351], [2.234, 7.841, -3.351], [0.0, 11.288, -1.117], [2.234, 3.188, -1.117], [0.0, 4.912, -1.117], [2.234, 9.564, -1.117], [-4.468, 6.376, 1.117], [-2.234, 7.841, 1.117], [0.0, 6.376, 1.117], [2.234, 7.841, 1.117], [0.0, 11.288, 3.351], [2.234, 3.188, 3.351], [0.0, 4.912, 3.351], [2.234, 9.564, 3.351], [-4.468, 6.376, 5.585], [-2.234, 7.841, 5.585], [0.0, 6.376, 5.585], [2.234, 7.841, 5.585], [-0.002, 11.222, 7.748], [2.235, 3.101, 7.921], [-0.001, 4.845, 7.748], [2.235, 9.478, 7.92], [-0.012, 0.398, 9.498], [-0.013, 6.774, 9.497], [2.221, 7.906, 10.253], [-2.247, 7.906, 10.254], [-0.6, 3.061, 13.592], [-3.836, 6.231, 13.589], [0.63, 6.229, 13.589], [-0.598, 9.437, 13.593], [-2.174, 6.242, 15.738], [2.288, 6.243, 15.74], [2.207, 9.424, 15.736], [-2.26, 9.431, 15.738], [0.011, 1.455, 15.743], [0.011, 7.831, 15.743], [0.02, 4.645, 15.757], [0.018, 11.023, 15.762], [2.249, 7.837, 17.897], [-2.218, 7.833, 17.905], [-2.218, 4.647, 17.899], [2.248, 4.641, 17.904], [0.046, 12.613, 17.952], [0.053, 6.236, 17.954], [-0.021, 3.047, 17.951], [-0.017, 9.426, 17.953], [-2.23, 9.426, 20.138], [2.258, 6.245, 20.148], [0.015, 7.836, 20.123], [0.018, 1.457, 20.124], [2.235, 9.43, 20.146], [0.014, 11.026, 20.126], [0.013, 4.646, 20.13], [-2.203, 6.246, 20.135], [2.25, 4.637, 22.342], [2.251, 7.836, 22.318], [-0.002, 9.425, 22.355], [0.014, 3.044, 22.348], [-2.222, 4.643, 22.342], [0.033, 12.617, 22.342], [0.017, 6.242, 22.353], [-2.22, 7.832, 22.351]]}}, {"contact_face": "(110)", "contact_strains_percent": [1.2, 0.3], "area_angstrom2": 85.5, "formula": "Cd18Mo71Te43Zn20", "electron_barrier_eV": 0.63, "hole_barrier_eV": 0.85, "interface_energy_J_per_m2": 1.52, "rough_electron_barriers_at_the_semiconductors_upper_and_lower_faces_from_the_field_in_its_middle_eV": [0.99, 0.26], "k_mesh": [4, 2, 1], "largest_force_eV_per_angstrom": 0.079, "relaxation_settled": true, "thickest_mixed_layer_angstrom": 0.3, "contact_atoms": 71, "contact_atoms_over_3.6_angstrom_from_the_semiconductors": 44, "structure_from_the_learned_potential": {"lattice_angstrom": [[4.468, 6.376, 0.0], [-8.936, 6.376, 0.0], [0.645, -3.431, 43.513]], "species": ["Mo", "Mo", "Mo", "Mo", "Mo", "Mo", "Mo", "Mo", "Mo", "Mo", "Mo", "Mo", "Zn", "Mo", "Mo", "Mo", "Mo", "Mo", "Mo", "Mo", "Mo", "Mo", "Mo", "Mo", "Te", "Zn", "Te", "Zn", "Te", "Te", "Te", "Te", "Te", "Te", "Te", "Cd", "Cd", "Cd", "Zn", "Te", "Zn", "Te", "Zn", "Te", "Te", "Cd", "Te", "Cd", "Te", "Cd", "Zn", "Te", "Zn", "Te", "Zn", "Te", "Te", "Cd", "Te", "Cd", "Te", "Cd", "Zn", "Te", "Zn", "Te", "Zn", "Te", "Te", "Cd", "Te", "Cd", "Te", "Cd", "Zn", "Te", "Zn", "Te", "Zn", "Te", "Te", "Cd", "Te", "Cd", "Te", "Cd", "Zn", "Zn", "Te", "Zn", "Te", "Te", "Cd", "Te", "Cd", "Te", "Te", "Cd", "Te", "Zn", "Te", "Te", "Zn", "Te", "Mo", "Mo", "Mo", "Mo", "Mo", "Mo", "Mo", "Mo", "Mo", "Mo", "Mo", "Mo", "Mo", "Mo", "Mo", "Mo", "Mo", "Mo", "Mo", "Mo", "Mo", "Mo", "Mo", "Mo", "Mo", "Mo", "Mo", "Mo", "Mo", "Mo", "Mo", "Mo", "Mo", "Mo", "Mo", "Mo", "Mo", "Mo", "Mo", "Mo", "Mo", "Mo", "Mo", "Mo", "Mo", "Mo", "Mo", "Mo"], "cartesian_positions_angstrom": [[2.172, 6.293, -17.768], [-5.175, 8.435, -17.764], [0.757, 1.045, -17.72], [-2.215, 9.521, -17.762], [0.003, 7.901, -17.765], [-3.0, 6.859, -17.731], [-3.691, 4.177, -17.705], [-4.441, 11.136, -17.7], [-5.951, 5.8, -17.702], [-0.74, 5.192, -17.677], [-1.471, 2.551, -17.654], [1.516, 3.63, -17.682], [3.492, 6.796, -15.662], [-1.441, 7.392, -15.697], [-5.926, 10.47, -15.647], [-7.445, 5.324, -15.58], [-0.778, 10.027, -15.567], [-4.455, 6.307, -15.538], [-6.612, 7.919, -15.498], [0.759, 5.772, -15.52], [-2.266, 4.727, -15.509], [1.389, 8.517, -15.415], [-3.684, 8.997, -15.401], [0.006, 3.078, -15.308], [0.527, 0.707, -13.602], [-2.665, 6.681, -13.576], [1.614, 4.277, -13.384], [-4.127, 4.64, -13.372], [-0.02, 7.291, -13.313], [-2.365, 10.306, -13.3], [-4.991, 7.887, -13.198], [-1.79, 3.224, -13.194], [-4.425, 5.016, -10.255], [-4.517, 11.482, -10.152], [-0.014, 5.105, -10.059], [-2.189, 3.498, -9.615], [-2.276, 9.983, -9.634], [2.221, 3.597, -9.497], [-4.449, 6.349, -7.868], [-2.249, 7.86, -7.846], [-8.947, 6.328, -7.832], [-6.7, 7.79, -7.815], [-0.024, 6.377, -7.79], [2.228, 7.817, -7.796], [-4.468, 4.912, -5.585], [-2.234, 9.564, -5.585], [-4.468, 11.288, -5.585], [2.234, 3.188, -5.585], [0.0, 4.912, -5.585], [-2.234, 3.188, -5.585], [-4.468, 6.376, -3.351], [-2.234, 7.841, -3.351], [-8.936, 6.376, -3.351], [-6.702, 7.841, -3.351], [0.0, 6.376, -3.351], [2.234, 7.841, -3.351], [-4.468, 4.912, -1.117], [-2.234, 9.564, -1.117], [-4.468, 11.288, -1.117], [2.234, 3.188, -1.117], [0.0, 4.912, -1.117], [-2.234, 3.188, -1.117], [-4.468, 6.376, 1.117], [-2.234, 7.841, 1.117], [-8.936, 6.376, 1.117], [-6.702, 7.841, 1.117], [0.0, 6.376, 1.117], [2.234, 7.841, 1.117], [-4.468, 4.912, 3.351], [-2.234, 9.564, 3.351], [-4.468, 11.288, 3.351], [2.234, 3.188, 3.351], [0.0, 4.912, 3.351], [-2.234, 3.188, 3.351], [-4.468, 6.376, 5.585], [-2.234, 7.841, 5.585], [-8.936, 6.376, 5.585], [-6.702, 7.841, 5.585], [0.0, 6.376, 5.585], [2.234, 7.841, 5.585], [-4.499, 4.866, 7.712], [-2.274, 9.554, 7.812], [-4.481, 11.303, 7.849], [2.254, 3.1, 7.919], [0.045, 4.914, 7.833], [-2.212, 3.224, 7.798], [-4.672, 6.384, 9.856], [-8.794, 6.536, 9.996], [-2.296, 7.683, 9.952], [0.068, 6.402, 10.055], [2.287, 7.866, 10.041], [-6.673, 8.02, 10.298], [-2.462, 9.718, 11.765], [-4.628, 4.857, 11.968], [-2.22, 3.451, 12.018], [-4.573, 11.465, 12.366], [0.123, 5.03, 12.409], [2.299, 4.32, 14.333], [-5.809, 7.734, 14.602], [-7.963, 5.666, 14.687], [-2.307, 9.007, 14.701], [-1.667, 1.672, 14.716], [-0.071, 6.247, 14.772], [-2.979, 5.369, 14.897], [-3.822, 7.603, 16.619], [3.642, 5.544, 16.874], [-2.324, 3.413, 16.884], [-6.072, 9.319, 16.88], [1.372, 7.144, 16.896], [-6.789, 6.614, 16.902], [-3.098, 10.401, 16.902], [-0.825, 8.666, 16.92], [-0.048, 1.832, 16.932], [0.682, 4.487, 16.956], [-4.6, 4.937, 17.016], [-1.5, 6.051, 17.045], [-4.554, 9.759, 19.034], [-1.548, 1.3, 19.061], [-2.322, 8.21, 19.056], [2.138, 5.017, 19.058], [-3.106, 5.555, 19.073], [-5.302, 7.146, 19.072], [-0.829, 3.929, 19.096], [-3.782, 2.866, 19.096], [1.433, 2.343, 19.093], [-8.3, 6.07, 19.087], [-6.078, 4.456, 19.1], [-0.073, 6.608, 19.154], [3.641, 5.538, 21.322], [-6.045, 9.266, 21.319], [-6.789, 6.596, 21.325], [1.404, 7.13, 21.334], [0.666, 4.465, 21.337], [-0.089, 1.818, 21.321], [-0.845, 8.734, 21.329], [-1.579, 6.072, 21.334], [-2.325, 3.412, 21.322], [-3.076, 10.315, 21.318], [-3.818, 7.664, 21.319], [-4.56, 5.002, 21.322], [2.153, 5.014, 23.56], [1.398, 2.327, 23.562], [-8.293, 6.069, 23.558], [-0.095, 6.612, 23.55], [-0.821, 3.931, 23.55], [-1.572, 1.276, 23.575], [-2.336, 8.204, 23.548], [-3.08, 5.547, 23.553], [-3.81, 2.874, 23.551], [-4.562, 9.79, 23.562], [-5.307, 7.131, 23.54], [-6.058, 4.474, 23.569]]}, "structure_relaxed_in_r2scan": {"lattice_angstrom": [[4.468, 6.376, 0.0], [-8.936, 6.376, 0.0], [0.639, -3.468, 43.466]], "species": ["Mo", "Mo", "Mo", "Mo", "Mo", "Mo", "Mo", "Mo", "Mo", "Mo", "Mo", "Mo", "Zn", "Mo", "Mo", "Mo", "Mo", "Mo", "Mo", "Mo", "Mo", "Mo", "Mo", "Mo", "Te", "Zn", "Te", "Zn", "Te", "Te", "Te", "Te", "Te", "Te", "Te", "Cd", "Cd", "Cd", "Zn", "Te", "Zn", "Te", "Zn", "Te", "Te", "Cd", "Te", "Cd", "Te", "Cd", "Zn", "Te", "Zn", "Te", "Zn", "Te", "Te", "Cd", "Te", "Cd", "Te", "Cd", "Zn", "Te", "Zn", "Te", "Zn", "Te", "Te", "Cd", "Te", "Cd", "Te", "Cd", "Zn", "Te", "Zn", "Te", "Zn", "Te", "Te", "Cd", "Te", "Cd", "Te", "Cd", "Zn", "Zn", "Te", "Zn", "Te", "Te", "Cd", "Te", "Cd", "Te", "Te", "Cd", "Te", "Zn", "Te", "Te", "Zn", "Te", "Mo", "Mo", "Mo", "Mo", "Mo", "Mo", "Mo", "Mo", "Mo", "Mo", "Mo", "Mo", "Mo", "Mo", "Mo", "Mo", "Mo", "Mo", "Mo", "Mo", "Mo", "Mo", "Mo", "Mo", "Mo", "Mo", "Mo", "Mo", "Mo", "Mo", "Mo", "Mo", "Mo", "Mo", "Mo", "Mo", "Mo", "Mo", "Mo", "Mo", "Mo", "Mo", "Mo", "Mo", "Mo", "Mo", "Mo", "Mo"], "cartesian_positions_angstrom": [[2.186, 6.32, -17.776], [-5.169, 8.455, -17.782], [0.773, 1.063, -17.736], [-2.204, 9.533, -17.768], [0.005, 7.919, -17.761], [-2.99, 6.886, -17.73], [-3.69, 4.203, -17.71], [-4.427, 11.145, -17.713], [-5.937, 5.822, -17.704], [-0.733, 5.214, -17.67], [-1.465, 2.564, -17.671], [1.526, 3.654, -17.701], [3.519, 6.814, -15.654], [-1.427, 7.386, -15.674], [-5.923, 10.494, -15.663], [-7.429, 5.316, -15.583], [-0.782, 10.069, -15.594], [-4.436, 6.343, -15.556], [-6.589, 7.938, -15.525], [0.776, 5.799, -15.54], [-2.257, 4.76, -15.523], [1.42, 8.544, -15.454], [-3.704, 9.034, -15.435], [-0.03, 3.103, -15.354], [0.568, 0.721, -13.606], [-2.64, 6.693, -13.52], [1.626, 4.246, -13.395], [-4.148, 4.67, -13.353], [0.038, 7.354, -13.326], [-2.352, 10.245, -13.297], [-4.98, 7.914, -13.198], [-1.777, 3.252, -13.221], [-4.447, 4.979, -10.24], [-4.534, 11.46, -10.154], [-0.035, 5.075, -10.058], [-2.214, 3.481, -9.588], [-2.301, 9.93, -9.688], [2.202, 3.567, -9.521], [-4.457, 6.333, -7.879], [-2.26, 7.848, -7.85], [-8.956, 6.307, -7.845], [-6.708, 7.78, -7.818], [-0.04, 6.352, -7.801], [2.216, 7.795, -7.782], [-4.468, 4.912, -5.585], [-2.234, 9.564, -5.585], [-4.468, 11.288, -5.585], [2.234, 3.188, -5.585], [0.0, 4.912, -5.585], [-2.234, 3.188, -5.585], [-4.468, 6.376, -3.351], [-2.234, 7.841, -3.351], [-8.936, 6.376, -3.351], [-6.702, 7.841, -3.351], [0.0, 6.376, -3.351], [2.234, 7.841, -3.351], [-4.468, 4.912, -1.117], [-2.234, 9.564, -1.117], [-4.468, 11.288, -1.117], [2.234, 3.188, -1.117], [0.0, 4.912, -1.117], [-2.234, 3.188, -1.117], [-4.468, 6.376, 1.117], [-2.234, 7.841, 1.117], [-8.936, 6.376, 1.117], [-6.702, 7.841, 1.117], [0.0, 6.376, 1.117], [2.234, 7.841, 1.117], [-4.468, 4.912, 3.351], [-2.234, 9.564, 3.351], [-4.468, 11.288, 3.351], [2.234, 3.188, 3.351], [0.0, 4.912, 3.351], [-2.234, 3.188, 3.351], [-4.468, 6.376, 5.585], [-2.234, 7.841, 5.585], [-8.936, 6.376, 5.585], [-6.702, 7.841, 5.585], [0.0, 6.376, 5.585], [2.234, 7.841, 5.585], [-4.5, 4.862, 7.712], [-2.279, 9.549, 7.824], [-4.478, 11.31, 7.848], [2.254, 3.104, 7.924], [0.051, 4.925, 7.836], [-2.206, 3.23, 7.804], [-4.702, 6.379, 9.861], [-8.775, 6.538, 10.004], [-2.31, 7.679, 9.955], [0.072, 6.442, 10.048], [2.304, 7.888, 10.05], [-6.674, 8.04, 10.302], [-2.492, 9.712, 11.776], [-4.651, 4.86, 11.982], [-2.218, 3.498, 12.012], [-4.568, 11.474, 12.354], [0.109, 5.096, 12.418], [2.273, 4.282, 14.316], [-5.81, 7.701, 14.623], [-7.983, 5.644, 14.695], [-2.303, 9.0, 14.717], [-1.651, 1.621, 14.722], [-0.039, 6.317, 14.767], [-2.965, 5.311, 14.892], [-3.854, 7.619, 16.698], [3.611, 5.537, 16.87], [-2.326, 3.409, 16.896], [-6.086, 9.327, 16.874], [1.358, 7.145, 16.922], [-6.775, 6.586, 16.931], [-3.1, 10.411, 16.912], [-0.818, 8.674, 16.938], [-0.058, 1.842, 16.968], [0.676, 4.474, 16.948], [-4.598, 4.94, 17.024], [-1.492, 6.028, 17.031], [-4.551, 9.755, 19.036], [-1.559, 1.288, 19.1], [-2.323, 8.189, 19.067], [2.144, 5.012, 19.064], [-3.097, 5.534, 19.084], [-5.308, 7.137, 19.082], [-0.834, 3.926, 19.101], [-3.782, 2.859, 19.11], [1.431, 2.343, 19.104], [-8.309, 6.066, 19.103], [-6.078, 4.449, 19.112], [-0.081, 6.6, 19.163], [3.641, 5.524, 21.304], [-6.05, 9.258, 21.298], [-6.794, 6.59, 21.314], [1.404, 7.114, 21.307], [0.662, 4.459, 21.333], [-0.089, 1.807, 21.31], [-0.846, 8.724, 21.323], [-1.575, 6.06, 21.314], [-2.329, 3.403, 21.299], [-3.077, 10.315, 21.305], [-3.813, 7.643, 21.281], [-4.563, 4.992, 21.307], [2.151, 5.005, 23.536], [1.402, 2.318, 23.528], [-8.29, 6.065, 23.534], [-0.096, 6.592, 23.526], [-0.823, 3.913, 23.526], [-1.575, 1.263, 23.548], [-2.333, 8.187, 23.518], [-3.083, 5.534, 23.528], [-3.804, 2.856, 23.524], [-4.557, 9.766, 23.515], [-5.302, 7.12, 23.51], [-6.055, 4.464, 23.537]]}}], "notes_on_the_results": {"notes": ["in cells 1 and 2 the two interfaces together are rich in the semiconductor's anions, as the search could choose among a face's endings and add atoms; a real contact with fewer to draw on could have another barrier", "the search could add or remove atoms at the chemical potentials given, as if from a reservoir, and the interface energy includes what that gained; had the two crystals been their only source, with pure elements left over or the alloy's proportions shifted, the same cells would give 1.83 J/m², or less if those elements reacted in turn"]}, "run_times": ["structure search with the learned potential PET-MAD, 4 runs (97 to 152 atoms): 317 to 802 s each on 16 vCPUs (AMD EPYC, Intel Xeon).", "r²SCAN relaxation in our DFT code, 2 runs (97 to 152 atoms): 136 to 343 s each on 16 vCPUs (AMD EPYC).", "r²SCAN single point in our DFT code (97 atoms): 647 s on 16 vCPUs (AMD EPYC).", "r²SCAN single point in our DFT code (152 atoms): 130 s on 60 vCPUs (Intel Xeon)."]}